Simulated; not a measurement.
{"formula": "C16H13ClO2S", "space_group": "P-1", "property": "point defect", "of": {"defect": "Cl vacancy"}, "method": {"name": "HSE06 supercell at one k-point, with the atoms held where r²SCAN+rVV10 left them after a search in PBEsol, and corrected for its size", "program": "VASP 6.6.1, with our DFT code for the band gap and the permittivities, and pydefect 0.10.1 for the correction", "known_error": "Seven anion vacancies' levels were 0.5 eV from measured ones on average."}, "notes": ["Charges from +3 to −1 were calculated, in a supercell of 132 atoms whose images lie 9.2 Å apart. There, at one mean-value k-point, away from Γ, VASP relaxed nine defect structures with PBEsol, and then, with r²SCAN+rVV10, the best at each charge that the defect held. A relaxation stops, often at its first step in the second functional, once it is predicted to gain under 4 meV more in the first or 8 meV in the second, and that gain is counted. One that runs out of steps may have up to 50 meV left. The size correction (after Kumagai and Oba) uses a static permittivity of 2.6 to 4.7 by axis.", "The remaining notes are on the crystal's structure and ground state.", "In a crystal of molecules, the gap in r²SCAN+rVV10 was typically 35 to 45% narrower than by G₀W₀ in our tests."], "caution": "Some of these results are doubtful; see the notes after them.", "values": {"host_band_gap_eV": 3.48, "stable_charges": [0, -1], "transition_levels": [{"charges": "0/-1", "above_valence_band_eV": 3.25, "below_conduction_band_eV": 0.23}]}, "structure": {"cell": {"a": 8.394, "b": 7.443, "c": 10.994, "alpha": 90, "beta": 96.54, "gamma": 109.34}, "sites": [["C", "2i", -0.0142, 0.245, 0.4682], ["C", "2i", 0.0031, 0.2308, 0.2455], ["C", "2i", 0.0694, 0.8421, 0.8712], ["C", "2i", 0.0867, 0.8325, 0.6537], ["C", "2i", 0.0817, 0.7493, 0.4241], ["C", "2i", 0.0581, 0.3408, 0.6684], ["C", "2i", 0.0757, 0.3859, 0.7936], ["C", "2i", 0.2325, 0.9773, 0.8923], ["C", "2i", 0.248, 0.9718, 0.6743], ["C", "2i", 0.2031, 0.3881, 0.6072], ["C", "2i", 0.2395, 0.4768, 0.8498], ["C", "2i", 0.3101, 0.0487, 1.0197], ["C", "2i", 0.3203, 0.0416, 0.7919], ["C", "2i", 0.3195, 0.0395, 0.3364], ["C", "2i", 0.3662, 0.4789, 0.663], ["C", "2i", 0.3831, 0.5239, 0.7875], ["H", "2i", 0.0332, 0.644, 0.1562], ["H", "2i", -0.0005, 0.2113, 0.0514], ["H", "2i", 0.1266, 0.3418, 0.2593], ["H", "2i", 0.2388, 0.128, 0.0599], ["H", "2i", 0.2201, 1.0181, 0.2597], ["H", "2i", 0.3171, 0.0296, 0.5978], ["H", "2i", 0.3056, 0.1362, 0.4057], ["H", "2i", 0.4415, 0.1421, 1.0218], ["H", "2i", 0.3077, 0.9294, 0.0784], ["H", "2i", 0.4453, 0.1497, 0.8048], ["H", "2i", 0.4457, 0.0936, 0.3066], ["H", "2i", 0.4922, 0.4082, 0.1628], ["H", "2i", 0.5232, 0.4914, 0.3855], ["O", "2i", 0.1598, 0.3288, 0.4867], ["O", "2i", 0.3088, 0.6839, 0.301], ["S", "2i", 0.2987, 0.8122, 0.4026], ["Cl", "2i", 0.268, 0.5378, 1.006]], "relaxed_in": "r²SCAN+rVV10", "starting_structure": "a measured one from the Crystallography Open Database"}, "ground_state": {"method": "r²SCAN+rVV10", "program": "our DFT code", "energy_above_hull_meV_per_atom": 219, "magnetic_order": "none"}, "notes_on_the_results": {"notes": ["VASP then ran HSE06 on two of the defect's structures and on the perfect cell, with the atoms held. Those are the states that were stable in r²SCAN or might become so, and the hybrid hasn't tested any other charge. The valence-band top is the perfect cell's highest level, moved by r²SCAN's step from its k-point to the true top, and the gap of 3.5 eV is HSE06's by our DFT code.", "As the Fermi level rises through the gap, the defect's charge goes from 0 to −1. (0/−1) lies 3.25 eV above the valence-band top and 0.23 eV below the conduction-band bottom. No positive state was found to be stable in the gap.", "Counting from the valence-band top, the study from r²SCAN+rVV10's energies, in the same gap, has (0/−1) at 3.17 eV.", "At a charge of 0, with one unpaired electron and 76% of the atoms' spin on one C, its nearest C (at first 1.74 Å away) moves about 0.05 Å outwards. At a charge of −1, its nearest C (at first 1.74 Å away) moves about 0.35 Å inwards.", "At a charge of −1, HSE06 leaves a force of 0.8 eV/Å, net of any in the perfect cell, on an atom, so that state might gain up to some tenths of an eV by relaxing.", "HSE06 often makes so wide a gap too narrow, by a few tenths of an eV or, in the widest, by over 2 eV, so levels may lie further from one edge or both than is given, and one just inside the true gap may be missed.", "The remaining notes are on the crystal's structure and ground state.", "The crystal's relaxation moved far from the starting structure.", "Its volume ends 6% smaller and its cell's b ends 8% shorter than in the measured structure from which it began. The calculation leaves out thermal and zero-point expansion."]}, "run_times": {"this_property": ["Our DFT code, r²SCAN single point, 2 runs (66 atoms): 13 s (18 k-points) and 26 s (60 k-points) on 16 vCPUs (Intel Xeon).", "Our DFT code, r²SCAN single point with band energies, 4 runs (66 atoms): from 11 s (40 k-points, bands at 4 k-points) to 43 s (18 k-points, bands at 96 k-points) on 16 vCPUs, summing to 91 s.", "Our DFT code, HSE06 single point with band energies (66 atoms, 18 k-points, bands at 2 k-points): 4.5 min on 32 vCPUs (Intel Xeon).", "Our DFT code, r²SCAN DFPT Γ-point phonons, permittivity and Born charges with their ground state (66 atoms, 24 k-points, further k-points of its own for the field's response): 3.0 min on 16 vCPUs (AMD EPYC).", "pydefect, finite-size charge corrections, 9 runs: 2 to 4 s each on 4 vCPUs (AMD EPYC), summing to 30 s.", "Its runs, timed or not, include those on the perfect crystal, and the semilocal search for the defect's structures."]}}